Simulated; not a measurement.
{"formula": "NbNiPd", "space_group": "Pmmn", "property": "relaxed structure and formation energy", "method": {"name": "r²SCAN", "program": "dft", "known_error": "On alloys and other crystals with few anions or none in our tests, it missed measured formation enthalpies by 0.05 eV per atom and volumes by 1.5% on average. Its competing phases and elements may have used any of our builds. Put on one zero, their energies agreed within 0.13 meV per atom in nine of ten, but about one magnetic run in fifty ended in another state."}, "notes": ["A learned potential took the relaxation's first steps, and DFT finished it. No distortion of lower symmetry was looked for, except any that an order of spins or orbitals brings, so the crystal may be unstable against one.", "The hull is built from a list of measured and predicted phases of these elements, in the same method. Most of those were relaxed by a learned potential and then loosely by DFT, which in a few left the potential's cell as it was.", "In our tests the cohesive energies of 22 transition metals missed by 0.4 eV per atom on average, and a compound carries its elements' errors in proportion.", "The states at the Fermi level are averaged over about 0.1 eV.", "The formation energy is relative to bcc Nb, ferromagnetic fcc Ni and fcc Pd (ferromagnetic in r²SCAN, unlike the real metal; the moments lower that metal by about 10 meV per Pd atom).", "Our list of phases has no other structure of this formula, so none was compared."], "values": {"formation_energy_eV_per_atom": -0.306, "energy_above_hull_meV_per_atom": 43, "cohesive_energy_eV_per_atom": 5.37, "band_gap_eV": 0.0, "states_at_fermi_level_per_eV_per_atom": 0.62, "unenhanced_sommerfeld_coefficient_mJ_per_K2_per_mol_of_atoms": 1.46, "density_g_per_cm3": 10.0, "volume_Å3_per_atom": 14.28, "magnetic_order": "none", "dimensions_of_bonding": 3, "is_polar": false, "nearest_neighbours_Å": {"Nb–Ni": 2.48, "Nb–Pd": 2.74}, "neighbours": {"Nb": "5 Ni (1 at 2.48 and 4 at 2.68 Å), 5 Pd (4 at 2.74 and 1 at 2.98 Å) and 2 Nb at 2.80 Å [cuboctahedron]", "Ni": "5 Nb (1 at 2.48 and 4 at 2.68 Å), 6 Ni (4 at 2.61 and 2 at 2.80 Å) and 1 Pd at 2.75 Å [cuboctahedron]", "Pd": "5 Nb (4 at 2.74 and 1 at 2.98 Å), 1 Ni at 2.75 Å and 6 Pd at 2.80 Å [cuboctahedron]"}, "lowest_mixture_of_other_formulas": [{"formula": "NbPd2", "space_group": "Immm", "share_of_atoms": 0.5, "formation_energy_eV_per_atom": -0.436, "structure_is_from": "the Materials Project"}, {"formula": "NbNi3", "space_group": "Pmmn", "share_of_atoms": 0.356, "formation_energy_eV_per_atom": -0.281, "structure_is_from": "the Materials Project"}, {"formula": "Nb7Ni6", "space_group": "R-3m", "share_of_atoms": 0.144, "formation_energy_eV_per_atom": -0.21, "structure_is_from": "the Materials Project"}], "energy_above_that_mixture_meV_per_atom": 43}, "structure": {"origin_choice": 2, "cell": {"a": 2.802, "b": 3.726, "c": 8.207}, "sites": [["Nb", "2a", 0.25, 0.25, 0.2312], ["Ni", "2a", 0.25, 0.25, 0.9288], ["Pd", "2a", 0.25, 0.25, 0.5941]], "relaxed_in": "r²SCAN", "before_relaxation": {"source": "a calculated one from the Alexandria database", "space_group": "Pmmn", "origin_choice": 2, "cell": {"a": 2.846, "b": 3.744, "c": 8.295}, "sites": [["Nb", "2a", 0.25, 0.25, 0.2321], ["Ni", "2a", 0.25, 0.25, 0.9279], ["Pd", "2a", 0.25, 0.25, 0.5941]]}}, "notes_on_the_results": {"notes": ["No lower state came from starting with parallel or opposed spins."]}, "run_times": {"relaxation_and_ground_state": ["The learned potential PET-OMat, first guess at the structure, which DFT may not use (6 atoms): 7 s on 4 vCPUs (AMD EPYC).", "r²SCAN single point, 12 runs: from 6 s (6 atoms, 96 k-points, spin-polarised) to 97 s (12 atoms, 220 k-points, spin-polarised, light settings) on 4 vCPUs, summing to 5.2 min.", "r²SCAN single point, 3 runs (12 atoms, spin-polarised, light settings): from 15 s (210 k-points) to 20 s (240 k-points) on 16 vCPUs (Intel Xeon), summing to 51 s.", "r²SCAN relaxation (6 atoms, 440 k-points, 6 steps): 19 s on 4 vCPUs (AMD EPYC).", "r²SCAN relaxation (6 atoms, 990 k-points, 5 steps): 11 s on 16 vCPUs (Intel Xeon).", "r²SCAN single point with band energies (6 atoms, 504 k-points, bands at 422 k-points): 9 s on 16 vCPUs (Intel Xeon).", "Together these used 42 vCPU-minutes."]}}